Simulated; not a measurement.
{"formula": "Ra3TiTa2O9", "space_group": "P-1", "property": "relaxed structure and formation energy", "method": {"name": "r²SCAN+U (U = 1.4 eV on Ti)", "program": "dft", "known_error": "On oxides and halides with a U in our tests, it missed measured formation enthalpies by 0.03 eV per atom and volumes by 1% on average."}, "notes": ["A learned potential took the relaxation's first steps, and DFT finished it. No distortion of lower symmetry was looked for, except any that an order of spins or orbitals brings, so the crystal may be unstable against one.", "The values with spin–orbit coupling rest on a further run, with no atom moved and the spins started along c. All the others leave it out.", "The hull is built from a list of measured and predicted phases of these elements, in the same method. Most of those were relaxed by a learned potential and then loosely by DFT, which in a few left the potential's cell as it was.", "The energies of the metals with a U, and of O₂, F₂ and Cl₂, each have a shift that is fitted to measured formation enthalpies.", "A label such as Ra1 counts that element's sites, in the structure's order.", "The formation energy is relative to bcc Ra, Ti's fitted energy, bcc Ta and O₂'s fitted energy.", "Our list of phases has no other structure of this formula, so none was compared.", "Nearly all the compounds of Ra from which the hull is built are copies of like elements' compounds, so a missing competing phase is likelier than usual.", "Radium has no stable isotope, so this crystal is radioactive.", "Its gap is called direct or indirect in the zone of the magnetic cell, which is twice as large as the crystal's primitive cell and folds its bands.", "In our tests on six oxides and oxyhalides of Ti or V with one d electron, the gap in r²SCAN with a U was 0.1 to 0.7 eV too narrow in three, but about 0.8 too wide in the three whose measured gaps are only 0.1 to 0.2 eV.", "r²SCAN+U can choose the wrong magnetic order, or give one to a crystal that really has none.", "A U can give moments to a compound with one d electron that really has none, as it does the metal SrVO₃, and VO₂, whose ions really pair.", "With a U, an order of the d orbitals can distort a crystal far more than it really does."], "caution": "Some of these results are doubtful; see the notes after them.", "structure": {"cell": {"a": 5.87, "b": 5.878, "c": 7.217, "alpha": 90.2, "beta": 90.25, "gamma": 119.73}, "sites": [["Ra", "1a", 0, 0, 0], ["Ra", "2i", 0.3351, 0.6708, 0.3361], ["Ti", "1b", 0, 0, 0.5], ["Ta", "2i", 0.3327, 0.6655, 0.827], ["O", "1c", 0, 0.5, 0], ["O", "1d", 0.5, 0, 0], ["O", "1e", 0.5, 0.5, 0], ["O", "2i", 0.1724, 0.3461, 0.6782], ["O", "2i", 0.1724, 0.825, 0.6774], ["O", "2i", 0.3505, 0.176, 0.3214]], "relaxed_in": "r²SCAN+U (U = 1.4 eV on Ti)", "before_relaxation": {"source": "a guess, made by putting other elements into another crystal's structure, with its cell estimated from like compounds, by learned potentials and a fit to DFT's volumes", "space_group": "P-3m1", "cell": {"a": 5.856, "c": 7.178}, "sites": [["Ra", "1a", 0, 0, 0], ["Ra", "2d", "1/3", "2/3", 0.3359], ["Ti", "1b", 0, 0, 0.5], ["Ta", "2d", "1/3", "2/3", 0.8294], ["O", "3e", 0.5, 0, 0], ["O", "6i", 0.1685, 0.8315, 0.6693]]}}, "values": {"formation_energy_eV_per_atom": -3.253, "energy_above_hull_meV_per_atom": 0, "band_gap_eV": 0.39, "gap_is_direct": false, "least_direct_gap_eV": 0.83, "density_g_per_cm3": 9.46, "volume_Å3_per_atom": 14.41, "magnetic_order": "antiferromagnetic", "kind_of_order_is_decided_in_this_method": true, "net_moment_μB_per_formula_unit": 0.0, "formation_energy_with_spin_orbit_eV_per_atom": -3.25, "band_gap_with_spin_orbit_eV": 0.4, "dimensions_of_bonding": 3, "is_polar": false, "nearest_neighbours_Å": {"Ta–O": 1.94, "Ti–O": 2.18, "Ra–O": 2.92}, "neighbours": {"Ra1 and Ra2": "12 O at 2.92 to 2.98 Å [RaO₁₂ cuboctahedron]", "Ti": "6 O (4 at 2.18 and 2 at 2.21 Å) [TiO₆ octahedron]", "Ta": "6 O at 1.94 to 2.11 Å [TaO₆ octahedron]", "O1, O2 and O3": "2 Ta at 2.10 to 2.11 Å (180° apart) and 4 Ra at 2.94 to 2.97 Å", "O4, O5 and O6": "1 Ta at 1.94 to 1.95 Å, 1 Ti at 2.18 to 2.21 Å (Ta–O–Ti 177 to 178°) and 4 Ra at 2.92 to 2.98 Å"}, "shortest_distances_of_other_pairs_Å": {"Ra–Ta": 3.54, "Ra–Ti": 3.58}, "lowest_mixture_of_other_formulas": [{"formula": "Ra2TiTaO6", "space_group": "Fm-3m", "share_of_atoms": 0.667, "formation_energy_eV_per_atom": -3.285, "structure_is_by_analogy": true}, {"formula": "Ra5Ta4O15", "space_group": "P-3m1", "share_of_atoms": 0.32, "formation_energy_eV_per_atom": -3.315, "structure_is_by_analogy": true}, {"formula": "Ta", "space_group": "P-42_1m", "share_of_atoms": 0.013, "formation_energy_eV_per_atom": -0.01, "lies_below_the_elements_reference": true, "structure_is_from": "the Materials Project"}], "energy_above_that_mixture_meV_per_atom": -3}, "notes_on_the_results": {"notes": ["The crystal's structure is within 0.1 Å of space group P-3m1.", "The crystal's relaxation began in space group P-3m1 with 15 atoms in the primitive cell, and didn't keep that symmetry.", "Through its 12 O, Ra1 shares faces with 6 Ra, 2 Ti and 6 Ta, and corners with 12 Ra. Through its 12 O, Ra2 shares faces with 6 Ra, 3 Ti and 5 Ta, and corners with 12 Ra. Through its 6 O, Ti shares faces with 8 Ra, and corners with 6 Ta. Through its 6 O, Ta shares faces with 8 Ra, and corners with 3 Ti and 3 Ta (Ta–O–Ta 180°).", "Occupations of the d shells' natural orbitals, out of 1 for each spin, with U = 1.4 eV on Ti: Ti, majority 0.87, 0.86, 0.16, 0.14, 0.08 and minority 0.14, 0.13, 0.06 × 2, 0.05.", "The electrons with a U may settle in several states, and this is the lowest that a search found in this cell. The orbitals with a U have less symmetry than the starting structure, and the atoms were free to follow."]}, "run_times": {"relaxation_and_ground_state": ["The learned potential PET-MAD, first guess at the structure, which DFT may not use (15 atoms): 9 s on 4 vCPUs (AMD EPYC).", "r²SCAN+U single point, 11 runs (15 atoms): from 28 s (75 k-points, light settings) to 14 min (48 k-points, spin-polarised) on 4 vCPUs, summing to 50 min.", "r²SCAN+U single point, 13 runs (spin-polarised): from 17 s (15 atoms, 80 k-points, light settings) to 1.7 min (15 atoms, 256 k-points) on 16 vCPUs (Intel Xeon), summing to 11 min.", "r²SCAN+U search for the lowest filling of the orbitals, 3 runs (spin-polarised, light settings): from 83 s (30 atoms, 8 k-points) to 7.0 min (15 atoms, 18 k-points) on 4 vCPUs (Intel Xeon), summing to 13 min.", "r²SCAN+U relaxation, 9 runs: from 56 s (15 atoms, 243 k-points, 7 steps) to 16 min (15 atoms, 180 k-points, spin-polarised, 15 steps) on 16 vCPUs, summing to 72 min.", "r²SCAN+U single point with band energies, 4 runs (30 atoms, spin-polarised): from 77 s (32 k-points, bands at 15 k-points) to 4.7 min (90 k-points, bands at 185 k-points) on 16 vCPUs (Intel Xeon), summing to 10 min.", "r²SCAN+U+SOC single point with band energies (30 atoms, 32 k-points, bands at 15 k-points): 14 min on 16 vCPUs (Intel Xeon).", "Together these used 33 vCPU-hours."]}}